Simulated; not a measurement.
{"formula": "NaCa3IrO6", "space_group": "R-3c", "property": "refractive index and optical absorption", "method": {"name": "r²SCAN by independent particles, moved to HSE06's gap, without excitons, local fields, phonons or spin–orbit coupling", "program": "The DFT code (and the DFT code for the ground state's spin–orbit coupling)", "known_error": "We have no test on magnets, and in our tests on 54 other crystals with direct gaps over 1.2 eV, it missed the refractive index measured below the gap by 3% on average."}, "notes": ["Spin–orbit coupling, which is left out, may change the gap and this spectrum.", "The onsets share the error of HSE06's gap. In our one test on a magnet of a 4d or 5d metal HSE06's gap was about 2 eV wider than the measured one, and in 44 magnetic insulators of 3d metals it missed by 0.7 eV on average.", "The remaining notes are on the crystal's structure and ground state.", "The magnetic orders were compared without spin–orbit coupling, which is strong on Ir, and can change which is lowest.", "r²SCAN can choose the wrong magnetic order, or give one to a crystal that really has none."], "caution": "Some of these results are doubtful; see the notes after them.", "structure": {"cell": {"a": 9.233, "c": 11.125}, "sites": [["Na", "6a", 0, 0, 0.25], ["Ca", "18e", 0.3552, 0, 0.25], ["Ir", "6b", 0, 0, 0], ["O", "36f", 0.0316, 0.1903, 0.3996]], "relaxed_in": "r²SCAN", "starting_structure": "a calculated one from the Materials Project"}, "values": {"refractive_index_at_long_wavelengths": 2.55, "electronic_permittivity": 6.52, "refractive_index_at_589_nm": 1.49, "refractive_index_at_589_nm_by_polarisation": {"across c": 1.7, "along c": 1.41}, "birefringence_at_long_wavelengths": 0.393, "birefringence_at_589_nm": 1.604, "abbe_number": null, "onset_of_direct_absorption_at_1_per_μm_eV": 1.42, "onset_above_band_gap_eV": 0.01, "onset_of_direct_absorption_at_10_per_μm_eV": 1.42, "direct_absorption_at_589_nm_per_μm": 8.3, "efficiency_of_an_ideal_solar_cell_0.5_μm_thick_by_direct_absorption_percent": 30.4}, "ground_state": {"method": "r²SCAN", "program": "The DFT code, and the DFT code for spin–orbit coupling, in r²SCAN's locally collinear form", "energy_above_hull_meV_per_atom": 0, "magnetic_order": "antiferromagnetic"}, "notes_on_the_results": {"notes": ["Every transition is moved up by 1.09 eV, which makes the least direct gap 1.42 eV, as in HSE06. That is also its band gap, to within 0.02 eV.", "The transition across r²SCAN's least direct gap is weak: its Kane energy 2|p|²/m is 0.06 eV, as a mean over polarisations (0.09 across c and 0.00 along c). No transition at that point up to 3.0 eV higher has a mean Kane energy of 1 eV. But absorption is strong just above that gap, so the transition across the least direct gap doesn't describe the edge.", "Up to 8 eV, the mean ε₂, smoothed by 0.1 eV, has 5 peaks, of which the lowest in energy and the most prominent are 11 at 1.5 eV, 2.8 at 2.3 eV, 3.5 at 3.6 eV and 5.1 at 7.2 eV.", "Light of 589 nm lies above the direct gap, so the index there is the real part of a complex one, which we haven't tested and which can change fast with the wavelength. The mean index doesn't rise from 656 nm to 486, where it is 1.54 and 1.47, so it has no Abbe number.", "The mean indices, the absorption, its onsets and the efficiency are from n and k averaged over the three principal polarisations, whose permittivities are the eigenvalues of the complex tensor. The electronic permittivity is the mean of those eigenvalues in the static limit, and so needn't be the mean index squared. At 589 nm the three polarisations have indices of 0.80, 1.27 and 2.40, and coefficients 4πk/λ of 10, 11 and 4.0 per μm. The calculated state has less symmetry than the space group, so the principal polarisations aren't those that the space group singles out, and this spectrum is that of one domain. A figure across c is from ε averaged over that plane. Where the polarisations differ much, a real film or powder can be far from their mean, depending on its grains' size and orientation.", "Sunlight (AM1.5G) offers 32.7 mA/cm² above the band gap of 1.41 eV, of which a film 500 nm thick on a mirror, with no reflection at its front, absorbs 29.9. With only the radiative loss of a perfect absorber with that gap, a film's efficiency would be 30.4%. That is as uncertain as the absorption near the edge.", "The shift exceeds the gap that it corrects, so the strength of the absorption near the edge is uncertain. Where that absorption is strong, the index is uncertain too, even at long wavelengths. In a magnet one shift for all transitions is crude, and those within an ion's own shell, which colour many such crystals, are missing. Its magnetic order, with its orbitals, has less symmetry than the given structure, and so adds to any difference between polarisations. Domains, or warmth, would average that part out. If p, d or f levels of Ir form a band edge, spin–orbit coupling mixes them, which can brighten a weak or forbidden transition, though not one that parity forbids.", "The order of its spins splits polarisations that the given structure makes alike, so the spread of the onsets is unsure, and the birefringence may owe something to that order.", "HSE06 can hold up moments and open a false gap in a compound of a 4d or 5d metal that is really a metal, as many ruthenates and molybdates are.", "The remaining notes are on the crystal's structure and ground state.", "In its magnetic order, a distortion strains the crystal by up to 1.1% and shifts atoms by up to 0.05 Å, which is averaged out in the structure that is given.", "Without a U, the gap in r²SCAN of a compound with moments on an open d shell can be several times too narrow.", "By the formula's charges, its Ir has four 5d electrons, and in an octahedron spin–orbit coupling usually leaves such an ion with no moment (J = 0). So the real crystal may well have no moments on Ir, and no order of them. In our tests K₂OsBr₆ and Ba₂YIrO₆ kept their moments even with the coupling, though both are really non-magnetic (Warzanowski et al., doi:10.1103/PhysRevB.108.125120, 2023; and Hammerath et al., arXiv:1707.06027, 2017).", "The two runs' gaps are 0.35 eV with the coupling and 0.29 eV without it. The gap with the coupling is given as it stands, so its difference from the ground state's own gap includes the change of PAW data. With the coupling, single spins ended up to 49° from their starting order and axis, so its changes include that.", "With spin–orbit coupling, Ir's spin density can point many ways within each atom, and r²SCAN has no unique form for that. The run with it takes the locally collinear form, which follows the spin's direction at each point. The gap and Ir's spin can depend strongly on that choice, and on the code. The projected form, which is the DFT code's default and takes only the spin along one axis, tends to give narrower gaps, and the multicollinear form wider ones. None is known to be the most accurate."]}, "run_times": {"this_property": ["HSE06 single point with band energies (44 atoms, 16 k-points, bands at 6 k-points, spin-polarised): 4.7 min on 32 vCPUs (Intel Xeon).", "r²SCAN single point with independent-particle optics (44 atoms, 250 k-points, 386 bands, k·p interpolation between the k-points, spin-polarised): 5.2 min on 16 vCPUs (AMD EPYC).", "r²SCAN single point with independent-particle optics (44 atoms, 250 k-points, 1 k-point for the optics, 130 empty bands, spin-polarised): 5.0 min on 16 vCPUs (Intel Xeon).", "Together these used 5.2 vCPU-hours."]}}